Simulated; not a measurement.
{"formula": "ZnAl2O4", "space_group": "Fd-3m", "property": "point defect", "of": {"defect": "Si on Al's site"}, "method": {"name": "r²SCAN supercell at one k-point, searched from several starting structures in PBEsol, corrected for its size, and set against HSE06's band edges, with the energies of the states that are stable or nearly so from a larger supercell of 182 atoms", "program": "VASP 6.6.1, with our DFT code for the band edges and the permittivity, and pydefect 0.10.1 for the correction", "known_error": "Twenty donors' levels were 0.15 eV from measured ones on average, but the seven deeper than 0.1 eV were 0.4 off and the worst 1.4; formation energies were 0.5 eV off for Schottky and Frenkel pairs, nearly all in halides, and a like calculation of neutral oxygen vacancies was 0.8 eV off; those tests had no larger supercell."}, "notes": ["Charges from +1 to −1 were calculated, in a supercell of 84 atoms whose images lie 9.9 Å apart. There, at one mean-value k-point, away from Γ, VASP relaxed eleven defect structures with PBEsol, and then, with r²SCAN, the best at each charge that the defect held. A relaxation stops, often at its first step in the second functional, once it is predicted to gain under 4 meV more in the first or 8 meV in the second, and that gain is counted. One that runs out of steps may have up to 50 meV left. The size correction (after Kumagai and Oba) uses a static permittivity of 8.6.", "The remaining notes are on the crystal's structure and ground state.", "The gap in r²SCAN is typically 20 to 30% too narrow, by our tests."], "caution": "Some of these results are doubtful; see the notes after them.", "structure": {"origin_choice": 2, "cell": {"a": 8.079}, "sites": [["Zn", "8a", 0.125, 0.125, 0.125], ["Al", "16d", 0.5, 0.5, 0.5], ["O", "32e", 0.2641, 0.2641, 0.2641]], "relaxed_in": "r²SCAN", "starting_structure": "a measured one from the Crystallography Open Database"}, "values": {"host_band_gap_eV": 5.99, "stable_charges": [1, 0], "transition_levels": [{"charges": "+1/0", "above_valence_band_eV": 5.92, "below_conduction_band_eV": 0.07, "kind": "shallow donor"}], "formation_energy_with_fermi_level_at_valence_band_top_eV": {"+1": -2.84, "0": 3.08}, "formation_energy_with_fermi_level_in_mid_gap_eV": 0.16, "growth_for_these_energies": {"favours_the_defect": "most", "chemical_potentials_from_elements_at_0_K_eV": {"Si": -1.7, "Al": -2.77}, "in_equilibrium_with": ["elemental Zn", "solid SiO₂ from the Materials Project"]}}, "ground_state": {"method": "r²SCAN", "program": "our DFT code", "energy_above_hull_meV_per_atom": 0, "magnetic_order": "none"}, "notes_on_the_results": {"notes": ["Aligned by the mean electrostatic potential, HSE06's valence-band top lies 0.95 eV below r²SCAN's, and its conduction-band bottom 0.25 eV above r²SCAN's, whose gap is 4.79 eV with the supercell's settings. Unless it is said below, a deep level stays put while those edges move, so its depth changes by that edge's shift.", "With r²SCAN, VASP also relaxed the states that are stable or nearly so in a larger supercell, of 182 atoms whose images lie 12.8 Å apart, and corrected them likewise. That changed their energies by −0.02 eV at +1. The results include those changes, while the structures and any other state's energy are the first cell's. Counting from the valence-band top, the first cell alone gave (+1/0) shallow, about 0.069 eV from the conduction-band bottom by a hydrogen-like model.", "The level (+1/0) is shallow: no deeper state of its electron was found by a search that began in PBEsol, and a hydrogen-like model with a calculated band mass of 0.37 free-electron masses binds it by roughly 0.069 eV.", "At a charge of +1, it has 6 O at 1.82 Å, where Al had 6 O at 1.91 Å.", "At a charge of −1 the extra electrons spread widely from each of the search's usual starting structures that settled in PBEsol, whose conduction band lies too low. So three distorted starting structures were relaxed again at a k-point where that band lies 0.92 eV higher. The lowest structure that kept those electrons localised was relaxed in r²SCAN at the usual k-point, and kept them there too.", "With the Fermi level at the valence-band top, the formation energy is 10.46 eV at a charge of −1. By these runs that charge is never stable, and in a larger cell the defect may not keep it.", "O₂ is taken as no richer than at 1000 K and 1 bar, and all else is at 0 K. With the Fermi level less than 2.84 eV above the valence-band top its energy is below zero, so it would form until it had pushed the Fermi level back.", "Only the nearest neighbours are listed, so longer bonds may be left out. HSE06 often makes so wide a gap too narrow, by a few tenths of an eV or, in the widest, by over 2 eV, so levels may lie further from one edge or both than is given, and one just inside the true gap may be missed. The edges' error also passes into the formation energies of charged states, and of those with a shallow or localised carrier."]}, "run_times": {"this_property": ["Our DFT code, r²SCAN single point (14 atoms, 4×4×4 k-mesh): 7 s on 4 vCPUs (Intel Xeon Platinum 8488C).", "Our DFT code, HSE06 single point (14 atoms, 4×4×4 k-mesh): 12 s on 16 vCPUs (AMD EPYC).", "Our DFT code, r²SCAN single point with band energies (14 atoms, 5×5×5 k-mesh, bands at 4 k-points): 7 s on 4 vCPUs (AMD EPYC).", "Our DFT code, r²SCAN DFPT Γ-point phonons, permittivity and Born charges with their ground state (14 atoms, 4×4×4 k-mesh, further k-points of its own for the field's response): 27 s on 4 vCPUs (Intel Xeon 6975P-C).", "pydefect, finite-size charge corrections, 13 runs: 2 to 3 s each on 4 vCPUs, summing to 31 s.", "Its runs, timed or not, include those on the perfect crystal, and any on an element, but not those behind its hull of competing phases."]}}